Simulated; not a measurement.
{"formula": "BaLa2FeS5", "space_group": "I4/mcm", "property": "magnetic ordering temperature, exchange couplings and magnons", "method": {"name": "r²SCAN fit to collinear orders' energies, with a classical Monte Carlo", "program": "The DFT code and UppASD 6.0.2", "known_error": "On insulators in our tests, it came within a quarter of the measured ordering temperature for 8 of 17, and was mostly too high."}, "notes": ["The couplings are from the energies of collinear orders, with the relaxed crystal held. 11 runs were made, in cells of up to 36 atoms. The k-meshes have 24 to 75 points.", "The Curie–Weiss temperature is much rougher than an ordering temperature, and can have the wrong sign where couplings compete.", "With the same couplings, quantum spins S would have mean-field and Curie–Weiss temperatures (S + 1)/S times as large as these classical ones.", "For Cr, Mn, Fe and Ni, r²SCAN's couplings are about 1.2 to 2.2 times too strong (judging by Alaei et al., arXiv:2504.15764). Classical spins order too low, which partly hides that in the temperature.", "The remaining notes are on the crystal's structure and ground state.", "r²SCAN can choose the wrong magnetic order, or give one to a crystal that really has none."], "caution": "Some of these results are doubtful; see the notes after them.", "structure": {"cell": {"a": 8.011, "c": 13.514}, "sites": [["Ba", "4a", 0, 0, 0.25], ["La", "8h", 0.1625, 0.6625, 0], ["Fe", "4b", 0, 0.5, 0.25], ["S", "4c", 0, 0, 0], ["S", "16l", 0.1487, 0.6487, 0.3624]], "relaxed_in": "r²SCAN", "starting_structure": "a calculated one from the Materials Project"}, "values": {"neel_temperature_K": null}, "ground_state": {"method": "r²SCAN", "program": "dft", "energy_above_hull_meV_per_atom": 1, "magnetic_order": "antiferromagnetic"}, "notes_on_the_results": {"notes": ["The fit is too poor for any of the figures below to be given as a value. Such a misfit comes from couplings of more than two spins, from orbitals that are filled differently in different orders, or from longer couplings than could be fitted.", "They are fitted to E = −Σ J e·e over pairs of unit vectors, so a positive J favours parallel spins. There are 4 couplings, out to 8.8 Å, which take in those of longer bonds. Of the couplings, 3 are too small to tell from none, and taken as none. The fit misses the energies by 13 meV per spin, where those energies span 140 meV per spin. The spins are Fe 4.0 μB, by the orders' net moments.", "The chief couplings in meV, each with the first atom's number of such neighbours: Fe–Fe +58.8 (2 at 6.76 Å).", "All of one atom's couplings add up to: Fe +118 meV.", "In the model this order is stable against every small turn, so no spiral, canting or other order lies lower.", "In a classical Monte Carlo (UppASD) it orders at 12 K, against 455 K in mean field. Its couplings of over a twentieth of the strongest join the spins only into chains. The Monte Carlo's figure then rests on what little holds the order together, and on the shape of the sample that was simulated, so it isn't given as a value. Whether and where the real crystal orders would also depend on quantum fluctuations and on the anisotropy, which is left out. The Curie–Weiss temperature is +455 K.", "Magnons, by UppASD's linear spin-wave theory without anisotropy: their band is 118 meV wide, and a softer mode lies below the long waves, so no speed is given for them.", "The remaining notes are on the crystal's structure and ground state.", "Calculated moments can open a gap as narrow as this crystal's in one that is really a metal, as r²SCAN's do in TaSe₂, though a real gap may also be wider."]}, "run_times": {"this_property": ["r²SCAN single point, 9 runs (36 atoms, spin-polarised): from 22 s to 74 s (both of those: 36 k-points) on 16 vCPUs, summing to 6.4 min.", "r²SCAN single point, 2 runs (18 atoms, 75 k-points, spin-polarised): 76 to 99 s each on 4 vCPUs (AMD EPYC).", "UppASD, classical Heisenberg Monte Carlo temperature scan with the model's ground state and spin waves (4 spins and 4 couplings per cell, supercells of some thousands of spins): 21 s on 16 vCPUs (AMD EPYC).", "Together these used 2.0 vCPU-hours."]}}